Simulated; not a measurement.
{"formula": "LaPtSn", "space_group": "P-62m", "property": "optical response and colour of a metal", "method": {"name": "r²SCAN", "program": "dft", "known_error": "In our tests on 21 metals, its reflectance near 633 nm missed the measured one by 4 percentage points in the median, but by 19 to 28 in copper, TiN and AuAl₂, and in an earlier test by 38 in VN."}, "notes": ["The spectrum is that of independent particles, without local fields or spin–orbit coupling. The free electrons' damping isn't calculated, but taken as 0.1 eV. The transitions between bands are smeared by 0.1 eV, and their lifetimes, which would smooth peaks and dips, are left out.", "A reflectance is a flat surface's at normal incidence, and the colour is that of its mirror reflection in daylight. They and ε are means over polarisations. The film is free-standing and has that mean ε, and the sunlight is AM1.5G. The sphere is far smaller than the wavelength, and a value for a range is a mean over photon energy.", "r²SCAN misplaces the f levels of La, so the transitions from or to them are unreliable.", "The lowest plasmon is taken as the first energy at which ε₁ rises through zero with an ε₂ under 2, or under 5 if that zero is sharp. The strongest peak of energy loss can lie far higher. Over 8 eV ε₁ often grazes zero, so the plasmon can be many eV wide, and another zero could have counted. Its energy hasn't been tested against measurement."], "values": {"unscreened_plasma_energy_of_free_electrons_eV": 2.09, "least_unscreened_plasma_energy_over_polarisations_eV": 1.6, "polarisation_of_plasmon_and_onset": "along c", "lowest_plasmon_eV": 13.48, "interband_onset_eV": null, "reflectance_percent": {"450 nm": 47, "550 nm": 49, "633 nm": 57, "650 nm": 58}, "permittivity_at_633_nm": {"ε1": -0.69, "ε2": 26}, "interband_ε2": {"0.5 eV": 24, "0.75 eV": 23, "1 eV": 21, "1.25 eV": 27, "1.5 eV": 29, "2 eV": 23, "3 eV": 16, "5 eV": 9.5}, "plasmonic_quality_−ε1/ε2_at_633_nm": 0.03, "colour_CIELAB": {"L*": 76, "a*": 5, "b*": 3, "C*": 6}, "sunlight_absorbed_by_an_opaque_piece_percent": 47, "daylight_through_a_10_nm_film_percent": 24, "width_of_hyperbolic_range_eV": 0.0, "absorption_of_a_small_sphere_in_water_um2_per_um3": {"400 to 700 nm": 13, "700 to 1350 nm": 3.5}, "mean_interband_ε2_from_800_to_2500_nm": 25}, "structure": {"cell": {"a": 7.69, "c": 4.202}, "sites": [["La", "3f", 0.4146, 0, 0], ["Pt", "1a", 0, 0, 0], ["Pt", "2d", "1/3", "2/3", 0.5], ["Sn", "3g", 0.7523, 0, 0.5]], "relaxed_in": "r²SCAN", "starting_structure": "a calculated one from the Materials Project"}, "ground_state": {"method": "r²SCAN", "program": "dft", "energy_above_hull_meV_per_atom": 0, "magnetic_order": "none"}, "notes_on_the_results": {"notes": ["The free electrons' plasma energy is 2.09 eV (1.6 across c and 2.8 along c). The plasmon is given for light polarised along c, where the crystal conducts best. That polarisation's ε₁ first rises through zero at 0.40 eV, but with an ε₂ of 27 that is too damped to count as a plasmon. The lowest zero that is sharp, or has little loss, is the plasmon at 13.48 eV.", "Up to 8 eV, the mean ε₂ of the transitions between bands has local peaks of 25 at 0.6 eV and 31 at 1.7 eV. For light polarised along c, the ε₂ of the transitions between bands is already over 1 at 0.3 eV, the lowest energy that is looked at, so no onset is given. A clear window, in which it stays under 1 just above the plasmon, is looked for only where the plasmon lies under 5 eV.", "At 633 nm, by axis, ε is −4.9 + 30i across c and 7.7 + 17i along c. Depending on the polarisation, it reflects 63% across c and 47% along c, a contrast of 16 points.", "The absorption of a small sphere of it in water has no strong, clear peak between 0.5 and 5 eV, but rises to 54 μm² per μm³ by 5 eV. The sphere's plasmon needs ε₁ near −3.5 and a small ε₂.", "From 3.72 eV to 4.19 eV, ε₁ is negative for one polarisation and positive for another, and that is the widest of several such stretches. But to count as hyperbolic it has to be larger in size than ε₂ in both, and no such range is 0.05 eV wide. Within that stretch it comes nearest at 3.84 eV, where ε is −1.5 + 14i across c and 2.1 + 14i along c."]}, "run_times": {"this_property": ["r²SCAN single point with independent-particle optics (9 atoms, 360 k-points, 112 empty bands): 37 min on 16 vCPUs (AMD EPYC)."]}}